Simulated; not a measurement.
{"formula": "LaFe2AsN", "space_group": "Cmcm", "property": "vacancy", "of": {"defect": "N vacancy", "charge": 0}, "method": {"name": "r²SCAN supercell, relaxed in a fixed cell", "program": "dft", "known_error": "In 25 pure metals the vacancy's energy was 0.3 eV from the measured one on average and up to 1.1 eV off; no alloy or metallic compound was checked, and of magnetic compounds only two oxides, whose O vacancies were 0.3 and 0.9 eV too high."}, "notes": ["It is in an antiferromagnetic supercell of 80 atoms that repeats every 10.5 Å.", "In the compound the chemical potential of N is at most its element's, and wherever it is lower, the vacancy costs less by as much.", "The remaining notes are on the crystal's structure and ground state.", "r²SCAN can give a metal moments that are too large, or that the real one lacks, and can choose the wrong order."], "structure": {"cell": {"a": 3.733, "b": 11.124, "c": 7.448}, "sites": [["La", "4c", 0, 0.4615, 0.25], ["Fe", "8f", 0, 0.1702, 0.0452], ["As", "4c", 0, 0.7333, 0.25], ["N", "4a", 0, 0, 0]], "relaxed_in": "r²SCAN", "starting_structure": "a calculated one from the Materials Project"}, "values": {"formation_energy_with_its_atom_put_in_its_element_eV": 3.09, "the_same_with_no_atom_moved_eV": 3.23, "element_as": "N₂ molecules", "change_of_net_moment_muB": 0.0}, "ground_state": {"method": "r²SCAN", "program": "dft", "energy_above_hull_meV_per_atom": 3, "magnetic_order": "antiferromagnetic"}, "notes_on_the_results": {"notes": ["Relaxing moves the nearest atoms: 2 Fe by 0.13 Å outwards.", "A learned potential (PET-OMat) gave DFT its first guess, and found no other low minimum by pushing the atoms around this vacancy."]}, "run_times": {"this_property": ["The learned potential PET-OMat, relaxations of a supercell with a vacancy (79 atoms, 1 defect position): 53 s on 16 vCPUs (AMD EPYC).", "r²SCAN relaxation in a fixed cell, 2 runs (16 k-points, spin-polarised): 2.4 min (80 atoms, 4 steps) and 11 min (79 atoms, 10 steps) on 16 vCPUs (AMD EPYC).", "r²SCAN single point, 3 runs (spin-polarised): from 37 s (20 atoms, 512 k-points) to 14 min (79 atoms, 128 k-points) on 16 vCPUs (AMD EPYC), summing to 16 min.", "r²SCAN single point (20 atoms, 64 k-points, spin-polarised): 28 s on 4 vCPUs (AMD EPYC).", "Together these used 8.1 vCPU-hours.", "Its runs, timed or not, include those on the perfect crystal, but not any shared ones behind its element's energy."]}}